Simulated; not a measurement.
{"subject": "Diffusion of H as an interstitial, at charge +1, along the Σ11 (332)[1-10] symmetric tilt boundary of Si (diamond)", "series": ["Interstitials diffusing along the Σ11 (332)[1-10] symmetric tilt boundary of Si (diamond), in which the moving element or its charge changes", "Diffusion of H as an interstitial, at charge +1, along grain boundaries of Si (diamond), in which the boundary changes"], "method": "Plane-wave PAW r²SCAN, at a cutoff of 510 eV, with no spin–orbit coupling, zero-point energy, tunnelling or entropy. The periodic cell has 300 sites and one defect, 11.5 Å from its images. Its size is fixed, as are the atoms at its second boundary, 14.5 Å away. The perfect crystal's cell has 216 sites, and meshes that are about as dense. A learned potential proposed the defect's forms and the hops between them, some of several atoms at once, within about 4.5 Å of the boundary. An optimiser of ours then relaxed on r²SCAN's forces the forms that might be lowest, and the forms and saddles of the lowest routes, aiming at 0.03 eV/Å, on 3 k-points and with a Gaussian smearing of 0.01 eV. Those runs had no spin. Hops in which atoms pass from site to site in a ring round the cell were left out. Each relaxed hop was traced from end to end, in steps that move no atom by more than about 0.7 Å, so a short one may have no points but its ends and its top. No frequencies were calculated. Each energy is a single point on 3 k-points, with a search for lower electronic states, extrapolated from a smearing of 0.01 eV. In the hybrids that search is the program's lighter one. The other methods are such single points on r²SCAN's deciding structures, on 3 k-points, scaled to their own volume of Si: HSE06 (480 eV, lengths × 0.999), DD-PBE0 (480 eV, lengths × 1.0024) and PBEsol (480 eV, lengths × 0.9978). Lengths, charges and moments are r²SCAN's. DD-PBE0 is a dielectric-dependent hybrid, whose share of exact exchange, 0.085, is one over r²SCAN's electronic permittivity of the host. The cell's charge is fixed, on a uniform background, with no correction for its images. Levels are means over the k-points, counted from the perfect crystal's valence edge. One with little share near the defect is the host's. The cell's charge bends the bands, and so shifts them by tenths of an eV or more. A route is a chain of hops that carries H on without end, at least partly along the named direction, and its migration barrier is its highest point over that defect's lowest form. Each migration barrier counts from the lowest state in its own cell, so where the boundary binds the mover it can have a higher one than the crystal and still carry more.", "known_errors": "In random cases with a gap, a second search, twice as hard and on another potential, changed the easiest direction's value by 0.14 eV on average (10% of the mean value), and by over 0.1 eV in 2 of 12, and the other direction's by 0.05 eV on average (3% of the mean value), and by over 0.1 eV in 1 of 10. In tests, mostly of metals' grain boundaries, a new search in a cell of about twice the area changed the easiest direction's value by 0.15 eV on average (8% of the mean value), and by over 0.1 eV in 7 of 12, and the other direction's by 0.13 eV on average (6% of the mean value), and by over 0.1 eV in 3 of 11. One ordered boundary or interface at 0 K isn't a real one, which is more disordered and has many routes.", "lab_check": "Too few measurements could be compared to pass or fail our migration barriers in semiconductors. The mean error of r²SCAN was 1.39 eV for 5 activation energies of guests in polycrystalline Si, two of them of one guest (51% of their size, with 4 of ours too low). A dopant's measured one includes the cost of forming the defect that carries it, which a migration barrier doesn't. Counted instead from the dopant on its site, as we did only afterwards, As's two values are 30 and 33% too low.", "clean_boundary": {"method": "r²SCAN", "crystal": "diamond", "sigma": 11, "disorientation_deg": 50.48, "energy_J_m2": 0.437, "excess_volume_A": 0.03, "work_of_separation_J_m2": 2.91, "roomiest_hole_radius_A": 2.64, "roomiest_hole_radius_in_the_bulk_A": 2.36, "repeat_in_coincidence_cells": 1, "found_by": "A search of 6,220 trials on interatomic potentials, ranked by the learned PET-MAD, varied the grains' slide, the boundary's number of atoms and its repeat, at the crystal's composition. r²SCAN relaxed the lowest candidates, and this is the lowest of those that ended soundly, or the simplest that ties with it."}, "gap_of_the_perfect_crystal_eV": {"r²SCAN": 0.77, "HSE06": 1.14, "DD-PBE0": 0.99, "PBEsol": 0.47}, "in_the_perfect_crystal": [{"defect": "H as an interstitial", "searched": {"PET-MAD": {"starts": 51, "forms": 2, "paths": 15}, "r²SCAN": {"forms": 1, "paths": 1, "further_tops_looked_at": 2}}, "forms": [{"form": "A", "H": {"neighbours_A": {"Si": [1.58, 1.59]}, "next_atom_beyond_those_A": 3.04, "Voronoi_volume_A3": 18.4, "Bader_charge_e": -0.77}, "levels": {"r²SCAN": {"highest_filled": {"eV": -0.17, "share_near_the_defect": 0.02}, "lowest_empty": {"eV": 0.74, "share_near_the_defect": 0.39}}, "HSE06": {"highest_filled": {"eV": -0.17, "share_near_the_defect": 0.02}, "lowest_empty": {"eV": 1.13, "share_near_the_defect": 0.36}}}, "over_the_lowest_form_eV": {"r²SCAN": 0.0}}], "main_hops": [{"hop": 1, "between_forms": ["A", "A"], "atoms_that_move_A": [["H", 1.96]], "H_at_the_top": {"neighbours_A": {"Si": [1.57, 1.99, 1.99]}, "next_atom_beyond_those_A": 3.03, "Voronoi_volume_A3": 14.7, "Bader_charge_e": -0.7}, "levels": {"r²SCAN": {"highest_filled": {"eV": -0.17, "share_near_the_defect": 0.04}, "lowest_empty": {"eV": 0.72, "share_near_the_defect": 0.47}}, "HSE06": {"highest_filled": {"eV": -0.17, "share_near_the_defect": 0.04}, "lowest_empty": {"eV": 1.1, "share_near_the_defect": 0.45}}}, "top_over_its_two_ends_eV": {"r²SCAN": [0.48, 0.48]}, "top_over_the_lowest_form_eV": {"r²SCAN": 0.48}}], "lowest_route_in_any_direction": {"hops_in_a_repeat": 2, "repeat_A": 3.85, "highest_hop": 1, "migration_barrier_eV": {"r²SCAN": 0.48, "HSE06": 0.5, "DD-PBE0": 0.46, "PBEsol": 0.31}}}], "at_the_boundary": [{"defect": "H as an interstitial", "searched": {"PET-MAD": {"starts": 141, "forms": 47, "paths": 211}, "r²SCAN": {"forms": 25, "paths": 14, "further_tops_looked_at": 33}}, "forms": [{"form": "A", "H": {"height_A": 0.8, "neighbours_A": {"Si": [1.67, 1.69]}, "next_atom_beyond_those_A": 3.05, "Voronoi_volume_A3": 22.0}, "levels": {"r²SCAN": {"highest_filled": {"eV": -0.22, "share_near_the_defect": 0.0}, "lowest_empty": {"eV": 0.56, "share_near_the_defect": 0.52}}, "HSE06": {"highest_filled": {"eV": -0.21, "share_near_the_defect": 0.0}, "lowest_empty": {"eV": 0.96, "share_near_the_defect": 0.52}}}, "over_the_lowest_form_eV": {"r²SCAN": 0.0}}, {"form": "B", "H": {"height_A": 0.48, "neighbours_A": {"Si": [1.59, 1.62]}, "next_atom_beyond_those_A": 2.78, "Voronoi_volume_A3": 17.7}, "levels": {"r²SCAN": {"highest_filled": {"eV": -0.22, "share_near_the_defect": 0.01}, "lowest_empty": {"eV": 0.73, "share_near_the_defect": 0.43}}}, "over_the_lowest_form_eV": {"r²SCAN": 0.36}}, {"form": "C", "H": {"height_A": 3.01, "neighbours_A": {"Si": [1.58, 1.61]}, "next_atom_beyond_those_A": 2.62, "Voronoi_volume_A3": 15.7}, "levels": {"r²SCAN": {"highest_filled": {"eV": -0.2, "share_near_the_defect": 0.0}, "lowest_empty": {"eV": 0.84, "share_near_the_defect": 0.21}}}, "over_the_lowest_form_eV": {"r²SCAN": 0.36}}, {"form": "D", "H": {"height_A": 0.89, "neighbours_A": {"Si": [1.58, 1.6]}, "next_atom_beyond_those_A": 2.45, "Voronoi_volume_A3": 15.6}, "levels": {"r²SCAN": {"highest_filled": {"eV": -0.21, "share_near_the_defect": 0.0}, "lowest_empty": {"eV": 0.91, "share_near_the_defect": 0.08}}}, "over_the_lowest_form_eV": {"r²SCAN": 0.42}}, {"form": "E", "H": {"height_A": 0.76, "neighbours_A": {"Si": [1.57, 1.62]}, "next_atom_beyond_those_A": 2.89, "Voronoi_volume_A3": 19.2}, "levels": {"r²SCAN": {"highest_filled": {"eV": -0.21, "share_near_the_defect": 0.01}, "lowest_empty": {"eV": 0.75, "share_near_the_defect": 0.36}}}, "over_the_lowest_form_eV": {"r²SCAN": 0.47}}, {"form": "F", "H": {"height_A": 1.04, "neighbours_A": {"Si": [1.58, 1.6]}, "next_atom_beyond_those_A": 2.82, "Voronoi_volume_A3": 18.2}, "levels": {"r²SCAN": {"highest_filled": {"eV": -0.21, "share_near_the_defect": 0.0}, "lowest_empty": {"eV": 0.86, "share_near_the_defect": 0.22}}}, "over_the_lowest_form_eV": {"r²SCAN": 0.54}}, {"form": "G", "H": {"height_A": 1.11, "neighbours_A": {"Si": [1.56, 1.61]}, "next_atom_beyond_those_A": 2.5, "Voronoi_volume_A3": 15.4}, "levels": {"r²SCAN": {"highest_filled": {"eV": -0.22, "share_near_the_defect": 0.0}, "lowest_empty": {"eV": 0.88, "share_near_the_defect": 0.13}}}, "over_the_lowest_form_eV": {"r²SCAN": 0.62}}], "main_hops": [{"hop": 1, "between_forms": ["C", "C"], "atoms_that_move_A": [["H", 1.62]], "H_at_the_top": {"height_A": 3.11, "neighbours_A": {"Si": [1.57, 2.0, 2.02]}, "next_atom_beyond_those_A": 2.75, "Voronoi_volume_A3": 14.0}, "levels": {"r²SCAN": {"highest_filled": {"eV": -0.2, "share_near_the_defect": 0.01}, "lowest_empty": {"eV": 0.71, "share_near_the_defect": 0.39}}}, "top_over_its_two_ends_eV": {"r²SCAN": [0.28, 0.28]}, "top_over_the_lowest_form_eV": {"r²SCAN": 0.65}}, {"hop": 2, "between_forms": ["C", "C"], "atoms_that_move_A": [["H", 2.23]], "H_at_the_top": {"height_A": 2.28, "neighbours_A": {"Si": [1.57, 1.99, 1.99]}, "next_atom_beyond_those_A": 2.84, "Voronoi_volume_A3": 14.4}, "levels": {"r²SCAN": {"highest_filled": {"eV": -0.19, "share_near_the_defect": 0.01}, "lowest_empty": {"eV": 0.63, "share_near_the_defect": 0.46}}, "HSE06": {"highest_filled": {"eV": -0.18, "share_near_the_defect": 0.01}, "lowest_empty": {"eV": 1.0, "share_near_the_defect": 0.44}}}, "top_over_its_two_ends_eV": {"r²SCAN": [0.39, 0.39]}, "top_over_the_lowest_form_eV": {"r²SCAN": 0.76}}, {"hop": 3, "between_forms": ["B", "G"], "atoms_that_move_A": [["H", 1.86]], "H_at_the_top": {"height_A": 0.24, "neighbours_A": {"Si": [1.58, 1.88, 2.05]}, "next_atom_beyond_those_A": 2.84, "Voronoi_volume_A3": 14.6}, "levels": {"r²SCAN": {"highest_filled": {"eV": -0.22, "share_near_the_defect": 0.01}, "lowest_empty": {"eV": 0.76, "share_near_the_defect": 0.39}}}, "top_over_its_two_ends_eV": {"r²SCAN": [0.44, 0.19]}, "top_over_the_lowest_form_eV": {"r²SCAN": 0.81}}, {"hop": 4, "between_forms": ["C", "D"], "atoms_that_move_A": [["H", 2.45]], "H_at_the_top": {"height_A": 1.4, "neighbours_A": {"Si": [1.57, 1.79, 1.97]}, "next_atom_beyond_those_A": 2.44, "Voronoi_volume_A3": 12.6}, "levels": {"r²SCAN": {"highest_filled": {"eV": -0.2, "share_near_the_defect": 0.01}, "lowest_empty": {"eV": 0.87, "share_near_the_defect": 0.25}}}, "top_over_its_two_ends_eV": {"r²SCAN": [0.5, 0.44]}, "top_over_the_lowest_form_eV": {"r²SCAN": 0.86}}, {"hop": 5, "between_forms": ["B", "E"], "atoms_that_move_A": [["H", 2.24]], "H_at_the_top": {"height_A": 1.43, "neighbours_A": {"Si": [1.6, 1.91, 1.91]}, "next_atom_beyond_those_A": 2.97, "Voronoi_volume_A3": 14.5}, "levels": {"r²SCAN": {"highest_filled": {"eV": -0.22, "share_near_the_defect": 0.01}, "lowest_empty": {"eV": 0.78, "share_near_the_defect": 0.44}}, "HSE06": {"highest_filled": {"eV": -0.21, "share_near_the_defect": 0.01}, "lowest_empty": {"eV": 1.16, "share_near_the_defect": 0.42}}}, "top_over_its_two_ends_eV": {"r²SCAN": [0.52, 0.41]}, "top_over_the_lowest_form_eV": {"r²SCAN": 0.88}}, {"hop": 6, "between_forms": ["E", "F"], "atoms_that_move_A": [["H", 1.62]], "H_at_the_top": {"height_A": 0.73, "neighbours_A": {"Si": [1.6, 1.93, 1.96]}, "next_atom_beyond_those_A": 3.01, "Voronoi_volume_A3": 16.8}, "levels": {"r²SCAN": {"highest_filled": {"eV": -0.21, "share_near_the_defect": 0.01}, "lowest_empty": {"eV": 0.74, "share_near_the_defect": 0.43}}, "HSE06": {"highest_filled": {"eV": -0.21, "share_near_the_defect": 0.01}, "lowest_empty": {"eV": 1.12, "share_near_the_defect": 0.4}}}, "top_over_its_two_ends_eV": {"r²SCAN": [0.42, 0.35]}, "top_over_the_lowest_form_eV": {"r²SCAN": 0.89}}], "lowest_route_along_[1-10]": {"hops_in_a_repeat": 2, "repeat_A": {"[1-10]": 3.85, "[11-3]": 0.0}, "highest_hop": 2, "migration_barrier_eV": {"r²SCAN": 0.76, "HSE06": 0.76, "DD-PBE0": 0.72, "PBEsol": 0.54}}, "lowest_route_along_[11-3]": {"hops_in_a_repeat": 16, "repeat_A": {"[1-10]": 11.55, "[11-3]": 18.06}, "highest_hop": 6, "migration_barrier_eV": {"r²SCAN": 0.89, "HSE06": 0.91, "DD-PBE0": 0.86, "PBEsol": 0.68}}}], "result": {"in the perfect crystal": {"migration_barrier_eV": {"r²SCAN": 0.48, "HSE06": 0.5, "DD-PBE0": 0.46, "PBEsol": 0.31}}, "along [1-10]": {"migration_barrier_eV": {"r²SCAN": 0.76, "HSE06": 0.76, "DD-PBE0": 0.72, "PBEsol": 0.54}}, "along [11-3]": {"migration_barrier_eV": {"r²SCAN": 0.89, "HSE06": 0.91, "DD-PBE0": 0.86, "PBEsol": 0.68}}, "easiest_direction_less_the_perfect_crystal_eV": {"r²SCAN": 0.28, "HSE06": 0.26, "DD-PBE0": 0.26, "PBEsol": 0.23}, "agreement": "The methods agree on the sign. In r²SCAN, HSE06, DD-PBE0 and PBEsol the migration barrier is higher along the boundary. They span 0.05 eV, or 18% of the largest. A charged cell gives no segregation energy, so this doesn't say whether the boundary carries more or less than the crystal. A barrier can be higher only because the defect is bound.", "log10_rates": {"about": "The common logarithm of (kT/h) exp(−E/kT), per second, with that migration barrier as E. The prefactor is assumed, and entropies and correlation are left out, so it may be off by a few powers of ten. It's for a defect that is already there.", "at_400_C": {"easiest direction": {"r²SCAN": 7.5, "HSE06": 7.5, "DD-PBE0": 7.8, "PBEsol": 9.1, "spread": 1.6}, "perfect crystal": {"r²SCAN": 9.6, "HSE06": 9.4, "DD-PBE0": 9.7, "PBEsol": 10.8, "spread": 1.4}}, "at_1000_C": {"easiest direction": {"r²SCAN": 10.4, "HSE06": 10.4, "DD-PBE0": 10.6, "PBEsol": 11.3, "spread": 0.9}, "perfect crystal": {"r²SCAN": 11.5, "HSE06": 11.4, "DD-PBE0": 11.6, "PBEsol": 12.2, "spread": 0.8}}}}, "structures": {"of": "H as an interstitial, at the boundary, relaxed in r²SCAN", "cell_A": [[11.549, 0.0, 0.0], [0.0, 18.0565, 0.0], [0.0, 0.0, 29.0763]], "boundary_at_z_A": 14.54, "symbols": "Si Si Si Si Si Si Si Si Si Si Si Si Si Si Si Si Si Si Si Si Si Si Si Si Si Si Si Si Si Si Si Si Si Si Si Si Si Si Si Si Si Si Si Si Si Si Si Si Si Si Si Si Si Si Si Si Si Si Si Si Si Si Si Si Si Si Si Si Si Si Si Si Si Si Si Si Si Si Si Si Si Si Si Si Si Si Si Si Si Si Si Si Si Si Si Si Si Si Si Si Si Si Si Si Si Si Si Si Si Si Si Si Si Si Si Si Si Si Si Si Si Si Si Si Si Si Si Si Si Si Si Si Si Si Si Si Si Si Si Si Si Si Si Si Si Si Si Si Si Si Si Si Si Si Si Si Si Si Si Si Si Si Si Si Si Si Si Si Si Si Si Si Si Si Si Si Si Si Si Si Si Si Si Si Si Si Si Si Si Si Si Si Si Si Si Si Si Si Si Si Si Si Si Si Si Si Si Si Si Si Si Si Si Si Si Si Si Si Si Si Si Si Si Si Si Si Si Si Si Si Si Si Si Si Si Si Si Si Si Si Si Si Si Si Si Si Si Si Si Si Si Si Si Si Si Si Si Si Si Si Si Si Si Si Si Si Si Si Si Si Si Si Si Si Si Si Si Si Si Si Si Si Si Si Si Si Si Si Si Si Si Si Si Si Si Si Si Si Si Si H", "lowest_form_A": [[1.92, 2.12, 0.17], [0.0, 5.42, 0.38], [0.0, 0.84, 0.59], [1.92, 4.23, 1.09], [1.92, 8.54, 1.34], [0.0, 7.3, 1.78], [1.92, 16.33, 27.29], [0.0, 17.57, 27.74], [0.0, 13.26, 27.99], [1.92, 9.87, 28.49], [1.92, 14.45, 28.7], [0.0, 11.14, 28.9], [5.77, 2.12, 0.17], [3.85, 5.42, 0.38], [3.85, 0.84, 0.59], [5.77, 4.23, 1.09], [5.77, 8.54, 1.34], [3.85, 7.3, 1.78], [5.77, 16.33, 27.29], [3.85, 17.57, 27.74], [3.85, 13.26, 27.99], [5.77, 9.87, 28.49], [5.77, 14.45, 28.7], [3.85, 11.14, 28.9], [9.62, 2.12, 0.17], [7.7, 5.42, 0.38], [7.7, 0.84, 0.59], [9.62, 4.23, 1.09], [9.62, 8.54, 1.34], [7.7, 7.3, 1.78], [9.62, 16.33, 27.29], [7.7, 17.57, 27.74], [7.7, 13.26, 27.99], [9.62, 9.87, 28.49], [9.62, 14.45, 28.7], [7.7, 11.14, 28.9], [1.92, 14.84, 2.07], [-0.0, 11.52, 2.12], [1.92, 10.38, 2.76], [-0.0, 0.18, 2.81], [-0.0, 13.71, 2.86], [1.92, 16.94, 3.27], [1.92, 3.62, 3.38], [-0.0, 2.32, 3.87], [-0.0, 6.78, 4.12], [1.92, 5.56, 4.7], [1.92, 9.96, 5.0], [-0.0, 13.3, 5.2], [-0.0, 8.73, 5.48], [1.92, 16.58, 5.64], [1.92, 12.11, 5.89], [-0.0, 1.9, 6.19], [-0.0, 15.37, 6.29], [1.92, 0.66, 6.71], [1.92, 5.12, 7.02], [-0.0, 3.86, 7.51], [-0.0, 8.32, 7.79], [1.93, 11.69, 8.21], [1.92, 7.09, 8.34], [-0.01, 14.96, 8.61], [-0.01, 10.47, 8.81], [1.92, 0.27, 9.03], [1.93, 13.76, 9.28], [-0.01, 17.1, 9.52], [-0.01, 3.43, 9.83], [1.92, 2.2, 10.41], [1.92, 6.66, 10.65], [-0.01, 5.37, 11.16], [-0.01, 10.02, 11.15], [1.97, 13.38, 11.62], [1.94, 8.8, 11.71], [-0.01, 16.69, 11.77], [1.91, 15.55, 12.42], [-0.01, 12.2, 12.07], [1.92, 1.7, 12.76], [-0.01, 0.47, 13.2], [-0.01, 4.76, 13.45], [1.91, 8.16, 13.94], [1.92, 3.58, 14.17], [-0.01, 6.88, 14.36], [1.92, 15.93, 14.71], [-0.01, 12.7, 15.33], [-0.01, 17.2, 15.14], [1.99, 13.85, 15.68], [1.93, 9.49, 15.88], [-0.01, 10.66, 16.43], [1.92, 3.2, 16.62], [-0.01, 6.51, 16.66], [1.92, 7.65, 17.31], [-0.01, 17.86, 17.36], [-0.01, 4.32, 17.41], [1.92, 1.09, 17.82], [1.93, 14.43, 17.98], [-0.01, 15.72, 18.43], [-0.01, 11.23, 18.74], [1.93, 12.46, 19.27], [1.92, 8.07, 19.55], [-0.01, 4.73, 19.75], [-0.01, 9.28, 20.09], [1.92, 1.46, 20.19], [1.92, 5.92, 20.45], [-0.01, 16.13, 20.75], [-0.01, 2.67, 20.85], [1.92, 17.38, 21.26], [1.92, 12.9, 21.58], [-0.0, 14.16, 22.06], [-0.0, 9.68, 22.4], [1.92, 6.34, 22.78], [1.92, 10.93, 22.9], [-0.0, 3.08, 23.17], [-0.0, 7.54, 23.45], [1.92, 17.76, 23.58], [1.92, 4.28, 23.87], [-0.0, 0.93, 24.07], [-0.0, 14.6, 24.38], [1.92, 15.82, 24.95], [1.92, 11.35, 25.21], [-0.0, 12.65, 25.7], [-0.0, 7.91, 25.81], [1.92, 4.68, 26.21], [1.92, 9.2, 26.26], [-0.0, 1.35, 26.32], [1.92, 2.49, 26.96], [-0.0, 5.81, 27.0], [5.77, 14.84, 2.07], [3.85, 11.52, 2.12], [5.77, 10.37, 2.76], [3.85, 0.18, 2.81], [3.85, 13.71, 2.86], [5.77, 16.95, 3.26], [5.77, 3.62, 3.38], [3.85, 2.32, 3.87], [3.85, 6.79, 4.12], [5.77, 5.56, 4.7], [5.77, 9.96, 5.0], [3.85, 13.3, 5.2], [3.85, 8.73, 5.5], [5.77, 16.58, 5.63], [5.77, 12.11, 5.9], [3.85, 1.9, 6.19], [3.85, 15.37, 6.29], [5.77, 0.65, 6.71], [5.77, 5.13, 7.02], [3.85, 3.86, 7.51], [3.85, 8.34, 7.82], [5.77, 11.69, 8.22], [5.77, 7.09, 8.34], [3.86, 14.96, 8.61], [3.85, 10.48, 8.88], [5.77, 0.27, 9.03], [5.77, 13.75, 9.32], [3.84, 17.1, 9.53], [3.84, 3.43, 9.83], [5.77, 2.2, 10.41], [5.77, 6.67, 10.66], [3.85, 5.37, 11.16], [3.85, 10.11, 11.25], [5.77, 13.35, 11.66], [5.77, 8.82, 11.72], [3.84, 16.68, 11.77], [5.77, 15.54, 12.42], [3.85, 12.2, 12.46], [5.77, 1.7, 12.76], [3.84, 0.46, 13.2], [3.84, 4.77, 13.45], [5.77, 8.16, 13.94], [5.77, 3.58, 14.17], [3.84, 6.88, 14.36], [5.77, 15.91, 14.71], [3.85, 12.6, 14.92], [3.85, 17.2, 15.13], [5.76, 13.8, 15.63], [5.77, 9.49, 15.87], [3.85, 10.73, 16.34], [5.77, 3.2, 16.62], [3.84, 6.52, 16.66], [5.77, 7.66, 17.3], [3.84, 17.86, 17.36], [3.84, 4.32, 17.41], [5.77, 1.09, 17.82], [5.77, 14.41, 17.93], [3.86, 15.72, 18.44], [3.85, 11.23, 18.68], [5.77, 12.46, 19.26], [5.77, 8.07, 19.55], [3.84, 4.73, 19.75], [3.84, 9.3, 20.05], [5.77, 1.46, 20.19], [5.77, 5.92, 20.45], [3.85, 16.13, 20.75], [3.84, 2.67, 20.85], [5.77, 17.39, 21.27], [5.77, 12.9, 21.57], [3.85, 14.16, 22.07], [3.85, 9.68, 22.37], [5.77, 6.34, 22.78], [5.77, 10.93, 22.89], [3.85, 3.08, 23.17], [3.85, 7.55, 23.44], [5.77, 17.77, 23.58], [5.77, 4.28, 23.87], [3.84, 0.94, 24.07], [3.85, 14.6, 24.38], [5.77, 15.83, 24.96], [5.77, 11.35, 25.21], [3.85, 12.65, 25.7], [3.85, 7.92, 25.8], [5.77, 4.68, 26.21], [5.77, 9.2, 26.26], [3.85, 1.35, 26.32], [5.77, 2.49, 26.96], [3.85, 5.81, 27.0], [9.62, 14.84, 2.07], [7.7, 11.52, 2.12], [9.62, 10.38, 2.76], [7.7, 0.18, 2.81], [7.7, 13.71, 2.86], [9.62, 16.94, 3.27], [9.62, 3.62, 3.38], [7.7, 2.32, 3.87], [7.7, 6.79, 4.12], [9.62, 5.56, 4.7], [9.62, 9.96, 5.0], [7.69, 13.3, 5.2], [7.7, 8.73, 5.5], [9.62, 16.58, 5.64], [9.62, 12.11, 5.89], [7.69, 1.9, 6.19], [7.69, 15.37, 6.29], [9.62, 0.66, 6.71], [9.62, 5.12, 7.02], [7.69, 3.86, 7.51], [7.69, 8.34, 7.82], [9.61, 11.69, 8.21], [9.62, 7.09, 8.34], [7.68, 14.96, 8.61], [7.69, 10.48, 8.88], [9.62, 0.27, 9.03], [9.61, 13.76, 9.28], [7.69, 17.1, 9.53], [7.69, 3.43, 9.83], [9.62, 2.2, 10.41], [9.61, 6.66, 10.65], [7.69, 5.37, 11.16], [7.69, 10.11, 11.25], [9.56, 13.38, 11.62], [9.6, 8.8, 11.71], [7.69, 16.68, 11.77], [9.62, 15.55, 12.42], [7.68, 12.2, 12.46], [9.62, 1.7, 12.76], [7.69, 0.46, 13.2], [7.69, 4.77, 13.45], [9.62, 8.16, 13.94], [9.62, 3.58, 14.17], [7.69, 6.88, 14.36], [9.62, 15.93, 14.71], [7.68, 12.6, 14.92], [7.69, 17.2, 15.13], [9.54, 13.85, 15.68], [9.6, 9.49, 15.88], [7.69, 10.73, 16.34], [9.62, 3.2, 16.62], [7.69, 6.51, 16.66], [9.62, 7.65, 17.31], [7.69, 17.86, 17.36], [7.69, 4.32, 17.41], [9.62, 1.09, 17.82], [9.6, 14.43, 17.98], [7.68, 15.72, 18.44], [7.69, 11.23, 18.68], [9.61, 12.46, 19.27], [9.62, 8.07, 19.55], [7.69, 4.73, 19.75], [7.69, 9.3, 20.05], [9.62, 1.46, 20.19], [9.62, 5.92, 20.45], [7.69, 16.13, 20.75], [7.69, 2.67, 20.85], [9.62, 17.38, 21.26], [9.62, 12.9, 21.58], [7.69, 14.16, 22.07], [7.69, 9.68, 22.37], [9.62, 6.34, 22.78], [9.62, 10.93, 22.9], [7.7, 3.08, 23.17], [7.7, 7.55, 23.44], [9.62, 17.76, 23.58], [9.62, 4.28, 23.87], [7.7, 0.94, 24.07], [7.7, 14.6, 24.38], [9.62, 15.82, 24.95], [9.62, 11.35, 25.21], [7.7, 12.65, 25.7], [7.7, 7.92, 25.81], [9.62, 4.68, 26.21], [9.62, 9.2, 26.26], [7.7, 1.35, 26.32], [9.62, 2.49, 26.96], [7.7, 5.81, 27.0], [-0.01, 12.11, 13.74]], "top_of_the_easiest_route_A": [[1.92, 2.12, 0.17], [0.0, 5.42, 0.38], [0.0, 0.84, 0.59], [1.92, 4.23, 1.09], [1.92, 8.54, 1.34], [0.0, 7.3, 1.78], [1.92, 16.33, 27.29], [0.0, 17.57, 27.74], [0.0, 13.26, 27.99], [1.92, 9.87, 28.49], [1.92, 14.45, 28.7], [0.0, 11.14, 28.9], [5.77, 2.12, 0.17], [3.85, 5.42, 0.38], [3.85, 0.84, 0.59], [5.77, 4.23, 1.09], [5.77, 8.54, 1.34], [3.85, 7.3, 1.78], [5.77, 16.33, 27.29], [3.85, 17.57, 27.74], [3.85, 13.26, 27.99], [5.77, 9.87, 28.49], [5.77, 14.45, 28.7], [3.85, 11.14, 28.9], [9.62, 2.12, 0.17], [7.7, 5.42, 0.38], [7.7, 0.84, 0.59], [9.62, 4.23, 1.09], [9.62, 8.54, 1.34], [7.7, 7.3, 1.78], [9.62, 16.33, 27.29], [7.7, 17.57, 27.74], [7.7, 13.26, 27.99], [9.62, 9.87, 28.49], [9.62, 14.45, 28.7], [7.7, 11.14, 28.9], [1.92, 14.84, 2.08], [0.0, 11.51, 2.12], [1.92, 10.37, 2.76], [0.0, 0.18, 2.81], [0.0, 13.7, 2.87], [1.92, 16.94, 3.27], [1.92, 3.62, 3.38], [0.0, 2.33, 3.87], [0.0, 6.8, 4.13], [1.92, 5.57, 4.7], [1.92, 9.96, 5.01], [0.0, 13.3, 5.21], [0.0, 8.73, 5.5], [1.93, 16.58, 5.64], [1.93, 12.11, 5.91], [0.0, 1.91, 6.19], [0.0, 15.36, 6.29], [1.92, 0.66, 6.7], [1.92, 5.14, 7.02], [0.0, 3.87, 7.51], [0.0, 8.35, 7.82], [1.93, 11.69, 8.23], [1.92, 7.1, 8.35], [0.0, 14.92, 8.61], [0.0, 10.48, 8.89], [1.93, 0.28, 9.03], [1.93, 13.75, 9.32], [0.0, 17.08, 9.47], [0.0, 3.44, 9.83], [1.92, 2.21, 10.41], [1.92, 6.68, 10.66], [0.0, 5.39, 11.16], [0.0, 10.12, 11.26], [1.93, 13.35, 11.66], [1.92, 8.83, 11.73], [-0.0, 16.84, 11.75], [1.97, 15.54, 12.44], [0.0, 12.22, 12.47], [1.93, 1.72, 12.76], [0.0, 0.5, 13.3], [0.0, 4.78, 13.45], [1.92, 8.16, 13.95], [1.92, 3.6, 14.17], [0.0, 6.89, 14.37], [1.93, 15.92, 14.73], [0.0, 12.61, 14.92], [0.0, 17.17, 15.17], [1.93, 13.79, 15.63], [1.92, 9.49, 15.88], [0.0, 10.73, 16.32], [1.92, 3.2, 16.62], [0.0, 6.52, 16.66], [1.92, 7.66, 17.3], [0.0, 17.86, 17.38], [0.0, 4.33, 17.42], [1.93, 1.09, 17.82], [1.93, 14.41, 17.93], [0.0, 15.7, 18.43], [0.0, 11.24, 18.67], [1.92, 12.46, 19.24], [1.92, 8.07, 19.55], [0.0, 4.73, 19.76], [0.0, 9.3, 20.05], [1.92, 1.46, 20.19], [1.92, 5.92, 20.45], [0.0, 16.13, 20.74], [0.0, 2.67, 20.85], [1.92, 17.38, 21.26], [1.92, 12.9, 21.56], [0.0, 14.16, 22.06], [0.0, 9.69, 22.37], [1.92, 6.34, 22.78], [1.92, 10.94, 22.89], [0.0, 3.08, 23.17], [0.0, 7.55, 23.43], [1.92, 17.76, 23.58], [1.92, 4.28, 23.87], [0.0, 0.93, 24.07], [0.0, 14.6, 24.38], [1.92, 15.82, 24.95], [1.92, 11.35, 25.2], [0.0, 12.65, 25.7], [0.0, 7.92, 25.8], [1.92, 4.68, 26.21], [1.92, 9.21, 26.26], [0.0, 1.35, 26.32], [1.92, 2.49, 26.96], [0.0, 5.81, 27.0], [5.77, 14.84, 2.08], [3.85, 11.51, 2.12], [5.77, 10.37, 2.76], [3.85, 0.18, 2.81], [3.85, 13.71, 2.87], [5.77, 16.94, 3.27], [5.77, 3.62, 3.38], [3.85, 2.33, 3.87], [3.85, 6.8, 4.13], [5.77, 5.57, 4.7], [5.77, 9.96, 5.01], [3.85, 13.3, 5.21], [3.85, 8.73, 5.5], [5.77, 16.58, 5.64], [5.77, 12.11, 5.91], [3.85, 1.91, 6.19], [3.85, 15.36, 6.3], [5.77, 0.66, 6.7], [5.77, 5.13, 7.02], [3.85, 3.87, 7.52], [3.85, 8.35, 7.82], [5.77, 11.69, 8.23], [5.77, 7.1, 8.35], [3.85, 14.95, 8.62], [3.85, 10.48, 8.89], [5.77, 0.28, 9.02], [5.77, 13.75, 9.32], [3.85, 17.1, 9.51], [3.85, 3.44, 9.84], [5.77, 2.21, 10.41], [5.77, 6.68, 10.66], [3.85, 5.38, 11.16], [3.85, 10.12, 11.26], [5.77, 13.35, 11.66], [5.77, 8.83, 11.73], [3.87, 16.73, 11.76], [5.77, 15.54, 12.43], [3.86, 12.22, 12.47], [5.77, 1.72, 12.76], [3.85, 0.48, 13.21], [3.85, 4.77, 13.45], [5.77, 8.16, 13.95], [5.77, 3.59, 14.17], [3.85, 6.89, 14.37], [5.77, 15.91, 14.72], [3.85, 12.61, 14.92], [3.85, 17.2, 15.14], [5.77, 13.8, 15.63], [5.78, 9.49, 15.88], [3.85, 10.73, 16.32], [5.77, 3.2, 16.62], [3.85, 6.52, 16.66], [5.77, 7.66, 17.3], [3.85, 17.86, 17.36], [3.85, 4.33, 17.42], [5.77, 1.09, 17.82], [5.78, 14.41, 17.92], [3.85, 15.71, 18.42], [3.85, 11.24, 18.67], [5.77, 12.46, 19.25], [5.77, 8.07, 19.55], [3.85, 4.73, 19.76], [3.85, 9.3, 20.05], [5.77, 1.46, 20.19], [5.77, 5.92, 20.45], [3.85, 16.13, 20.74], [3.85, 2.67, 20.85], [5.77, 17.38, 21.25], [5.77, 12.9, 21.56], [3.85, 14.16, 22.06], [3.85, 9.69, 22.37], [5.77, 6.34, 22.78], [5.77, 10.94, 22.89], [3.85, 3.08, 23.17], [3.85, 7.55, 23.43], [5.77, 17.76, 23.57], [5.77, 4.28, 23.87], [3.85, 0.93, 24.07], [3.85, 14.6, 24.38], [5.77, 15.82, 24.95], [5.77, 11.35, 25.2], [3.85, 12.65, 25.7], [3.85, 7.92, 25.8], [5.77, 4.68, 26.21], [5.77, 9.21, 26.26], [3.85, 1.35, 26.32], [5.77, 2.49, 26.96], [3.85, 5.81, 27.0], [9.62, 14.84, 2.08], [7.7, 11.51, 2.12], [9.62, 10.37, 2.76], [7.7, 0.18, 2.81], [7.7, 13.71, 2.87], [9.62, 16.94, 3.27], [9.62, 3.62, 3.38], [7.7, 2.33, 3.87], [7.7, 6.8, 4.13], [9.62, 5.57, 4.7], [9.62, 9.96, 5.01], [7.7, 13.3, 5.21], [7.7, 8.73, 5.5], [9.62, 16.58, 5.64], [9.62, 12.11, 5.91], [7.7, 1.91, 6.19], [7.7, 15.36, 6.3], [9.63, 0.66, 6.7], [9.62, 5.14, 7.02], [7.7, 3.87, 7.52], [7.7, 8.35, 7.82], [9.62, 11.69, 8.23], [9.62, 7.1, 8.35], [7.7, 14.95, 8.62], [7.7, 10.48, 8.89], [9.62, 0.28, 9.03], [9.62, 13.75, 9.32], [7.7, 17.1, 9.51], [7.7, 3.44, 9.84], [9.63, 2.21, 10.41], [9.62, 6.68, 10.66], [7.7, 5.38, 11.16], [7.7, 10.12, 11.26], [9.62, 13.35, 11.66], [9.62, 8.83, 11.73], [7.68, 16.73, 11.76], [9.58, 15.54, 12.44], [7.69, 12.22, 12.47], [9.62, 1.72, 12.76], [7.7, 0.48, 13.21], [7.7, 4.77, 13.45], [9.62, 8.16, 13.95], [9.63, 3.59, 14.17], [7.7, 6.89, 14.37], [9.62, 15.92, 14.73], [7.7, 12.61, 14.92], [7.69, 17.2, 15.14], [9.62, 13.79, 15.63], [9.62, 9.49, 15.88], [7.7, 10.73, 16.32], [9.62, 3.2, 16.62], [7.7, 6.52, 16.66], [9.62, 7.66, 17.3], [7.7, 17.86, 17.36], [7.7, 4.33, 17.42], [9.62, 1.09, 17.82], [9.62, 14.41, 17.92], [7.7, 15.71, 18.42], [7.7, 11.24, 18.67], [9.62, 12.46, 19.24], [9.62, 8.07, 19.55], [7.7, 4.73, 19.76], [7.7, 9.3, 20.05], [9.62, 1.46, 20.19], [9.62, 5.92, 20.45], [7.7, 16.13, 20.74], [7.7, 2.67, 20.85], [9.62, 17.38, 21.26], [9.62, 12.9, 21.56], [7.7, 14.16, 22.06], [7.7, 9.69, 22.37], [9.62, 6.34, 22.78], [9.62, 10.94, 22.89], [7.7, 3.08, 23.17], [7.7, 7.55, 23.43], [9.62, 17.76, 23.58], [9.62, 4.28, 23.87], [7.7, 0.93, 24.07], [7.7, 14.6, 24.38], [9.62, 15.82, 24.95], [9.62, 11.35, 25.2], [7.7, 12.65, 25.7], [7.7, 7.92, 25.8], [9.62, 4.68, 26.21], [9.62, 9.21, 26.26], [7.7, 1.35, 26.32], [9.62, 2.49, 26.96], [7.7, 5.81, 27.0], [0.0, 15.35, 12.26]]}, "run_times": ["search for forms and paths on the learned potential PET-MAD (301 atoms): 9,907 s on 16 vCPUs (AMD EPYC 9755).", "r²SCAN relaxations of forms, paths and saddles in the DFT code, 61 runs (301 atoms): 9 to 141 s each on one H100.", "search for forms and paths on the learned potential PET-MAD, 14 runs (217 to 301 atoms): 3 to 1,088 s each on 8 vCPUs (AMD EPYC, AMD EPYC 9755, Intel Xeon).", "r²SCAN single point, with a search for lower electronic states, in the DFT code, 15 runs (216 to 301 atoms): 17 to 36 s each on one H100.", "HSE06 stresses of the perfect crystal, for its lattice, in the DFT code (2 atoms): 7 s on 16 vCPUs (AMD EPYC).", "HSE06 single point, with a search for lower electronic states, in the DFT code, 6 runs (217 to 301 atoms): 42 to 83 s each on one H100.", "r²SCAN electronic permittivity of the perfect crystal (2 atoms): 3 s on 16 vCPUs (AMD EPYC).", "DD-PBE0 stresses of the perfect crystal, for its lattice, in the DFT code (2 atoms): 12 s on 16 vCPUs (AMD EPYC).", "DD-PBE0 single point, with a search for lower electronic states, in the DFT code, 5 runs (300 to 301 atoms): 74 to 82 s each on one H100.", "PBEsol stresses of the perfect crystal, for its lattice, in the DFT code (2 atoms): 3 s on 16 vCPUs (AMD EPYC).", "PBEsol single point, with a search for lower electronic states, in the DFT code, 5 runs (300 to 301 atoms): 19 to 20 s each on one H100.", "r²SCAN band edges of the perfect crystal (2 atoms): 3 s on 16 vCPUs (AMD EPYC).", "HSE06 band edges of the perfect crystal (2 atoms): 5 s on 16 vCPUs (AMD EPYC).", "DD-PBE0 band edges of the perfect crystal (2 atoms): 6 s on 16 vCPUs (AMD EPYC).", "PBEsol band edges of the perfect crystal (2 atoms): 3 s on 16 vCPUs (AMD EPYC).", "r²SCAN relaxations of forms, paths and saddles in the DFT code, 5 runs (217 atoms): 297 to 2,229 s each on 8 vCPUs (AMD EPYC).", "r²SCAN single point, with a search for lower electronic states, in the DFT code, 2 runs (217 atoms): 251 to 413 s each on 16 vCPUs (AMD EPYC).", "HSE06 single point, with a search for lower electronic states, in the DFT code, 2 runs (216 to 217 atoms): 39 to 42 s each on one H200.", "DD-PBE0 single point, with a search for lower electronic states, in the DFT code, 3 runs (216 to 217 atoms): 41 to 49 s each on one H200.", "PBEsol single point, with a search for lower electronic states, in the DFT code, 3 runs (216 to 217 atoms): 12 to 14 s each on one H200."]}